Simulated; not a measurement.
{"formula": "YAlTe3", "space_group": "Ama2", "property": "one free layer's structure and bands, and the energy to peel it off the crystal", "method": {"name": "r²SCAN+rVV10, with HSE06 for the gap that is marked so", "program": "dft", "known_error": "In our tests its exfoliation energies lay within the wide scatter of measurements for three crystals and 35% under the one measurement for a fourth, the gaps of 11 monolayers were on average a fifth narrower than tunnelling spectra give on a substrate (which itself narrows them), and the ionisation energies of three dichalcogenides were within 0.15 eV of the usual values on a substrate, so that with the narrow gaps their affinities came out 0.4 to 0.6 eV too large, while wide-gap BN's ionisation energy was 1.5 eV too small. Those tests were all without HSE06."}, "notes": ["The layer's other figures leave out spin–orbit coupling.", "The shortest contact between the crystal's layers is Te–Te.", "The layer was relaxed with about 14 Å of vacuum between its images, keeping its symmetry, and wasn't tested for distortions or unstable vibrations. Its cell is converged to about 0.3% by its stress, with any steps made between relaxations in fixed cells.", "The space group and the ground state are the bulk crystal's, as are the sizes of the errors in the later notes, though their warnings about the method hold for the layer too.", "The remaining notes are on the crystal's structure and ground state.", "The gap in r²SCAN+rVV10 is typically 20 to 30% too narrow, by our tests.", "With spin–orbit coupling a gap in r²SCAN+rVV10 is usually too narrow, so it needn't be nearer the real one than the gap without."], "caution": "Some of these results are doubtful; see the notes after them.", "structure": {"free_layer": {"layer_group_in_its_standard_setting": "pm2_1n", "cell": {"a": 4.257, "b": 7.125, "gamma": 90.0}, "columns": ["element", "x", "y", "height_Å"], "atoms": [["Y", 0.5, 0.5408, -1.939], ["Y", 0.0, 0.0408, 1.939], ["Al", 0.0, 0.96, -3.056], ["Al", 0.5, 0.46, 3.056], ["Te", 0.5, 0.8189, -4.311], ["Te", 0.0, 0.3194, -3.357], ["Te", 0.0, 0.8008, -0.656], ["Te", 0.5, 0.3009, 0.656], ["Te", 0.5, 0.8194, 3.357], ["Te", 0.0, 0.3189, 4.311]], "relaxed_in": "r²SCAN+rVV10"}, "bulk_crystal": {"cell": {"a": 4.271, "b": 23.837, "c": 7.096}, "sites": [["Y", "4b", 0.25, 0.1685, 0], ["Al", "4b", 0.25, 0.3772, 0.0767], ["Te", "4b", 0.25, 0.0705, 0.7181], ["Te", "4b", 0.25, 0.2771, 0.24], ["Te", "4b", 0.25, 0.393, 0.7169]], "relaxed_in": "r²SCAN+rVV10", "starting_structure": "a calculated one from the Alexandria database"}}, "values": {"exfoliation_energy_meV_per_Å2": 9.7, "exfoliation_energy_meV_per_atom": 29, "exfoliation_energy_from_a_better_stacking_meV_per_Å2": 14.4, "layer_band_gap_eV": 1.34, "layer_gap_is_direct": true, "layer_valence_top_at": "Γ", "layer_conduction_bottom_at": "Γ", "layer_band_gap_hse06_eV": 1.67, "layer_band_gap_with_spin_orbit_eV": 1.19, "layer_ionisation_energy_eV": 5.7, "layer_electron_affinity_eV": 4.36, "layer_magnetic_order": "none", "layer_thickness_between_outermost_nuclei_Å": 8.62, "layer_strain_when_freed_percent": {"least": -0.3, "greatest": 0.4}, "layer_spacing_in_the_crystal_Å": 11.92, "shortest_contact_between_layers_Å": 3.98}, "ground_state": {"method": "r²SCAN+rVV10", "program": "dft", "energy_above_hull_meV_per_atom": 38, "magnetic_order": "none"}, "notes_on_the_results": {"notes": ["By an estimate from runs of rigid layers, the crystal would gain 4.7 meV/Å² by sliding its layers to another stacking.", "Where the edges lie is less sure than the gap, since other valleys may come close.", "In HSE06, by the DFT code, at the same positions and without spin–orbit coupling, the layer's gap is 1.67 eV, direct or nearly so. The crystal's gap in HSE06 is 1.62 eV.", "In the DFT code's r²SCAN+rVV10, the layer's gap is 1.19 eV with spin–orbit coupling and 1.34 eV without."]}, "run_times": {"this_property": ["r²SCAN+rVV10 single point, 18 runs (10 atoms): from 19 s (15 k-points, cell with vacuum) to 47 s (72 k-points) on 4 vCPUs (AMD EPYC), summing to 9.8 min.", "r²SCAN+rVV10 single point, 13 runs (10 atoms, 72 k-points): 10 to 14 s each on 16 vCPUs (AMD EPYC), summing to 2.5 min.", "r²SCAN+rVV10 relaxation in a fixed cell, 4 runs (10 atoms, 24 k-points, cell with vacuum): from 13 s (4 steps) to 18 s (5 steps) on 16 vCPUs (AMD EPYC), summing to 60 s.", "r²SCAN+rVV10 single point with band energies, 2 runs (10 atoms, bands at 57 k-points, cell with vacuum): 20 s (18 k-points) and 24 s (24 k-points) on 16 vCPUs (AMD EPYC).", "r²SCAN+rVV10 single point with band energies, 2 runs (10 atoms, bands at 8 k-points, cell with vacuum): 22 s (18 k-points) and 30 s (24 k-points) on 4 vCPUs (AMD EPYC).", "HSE06 single point with band energies (10 atoms, 18 k-points, bands at 3 k-points): 36 s on 32 vCPUs (AMD EPYC).", "HSE06 single point with band energies (10 atoms, 56 k-points, bands at 1 k-point): 37 s on 16 vCPUs (AMD EPYC).", "r²SCAN+rVV10+SOC single point with band energies, 2 runs (10 atoms, 15 k-points, cell with vacuum): 25 s (bands at 12 k-points) and 26 s (with a search for the band edges over many further k-points) on 16 vCPUs (AMD EPYC).", "Together these used 2.6 vCPU-hours."]}}